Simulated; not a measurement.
{"material": "amorphous SiO₂/largely crystalline HfO₂ with an oxide layer of 75% Li and 25% W", "family": "dipole layers between amorphous silica and largely crystalline hafnia", "design": {"dopant": "Li", "codopant": "W", "share": 25}, "added_cations_1e14_per_cm2": {"Li": 5.44, "W": 1.81}, "method": "Learned potentials made this structure. NEP89 quenched the two films, and PET-MAD relaxed them, and then, with every mass set to 25 u, melted the middle of the stack at 5000 K, held it at 3200 K for 4.5 ps, cooled it to 1400 K in 9 ps and then to 100 K, and relaxed it. r²SCAN at 500 eV (PAW, Γ point, dipole correction) then relaxed it for up to 12 steps, towards 0.12 eV/Å. Atoms tagged 0 stayed where the potentials put them, and those tagged 2 moved as one body. The undoped stacks' and crystalline oxides' values were calculated beforehand in the DFT code, with the same PAW files. A threshold shift is the vacuum step of a blank, which is the same stack with a layer of HfO₂, less this stack's.", "check_against_measurements": "This method missed its check: for six elements, differences between mean shifts were 0.32 V off, where 0.25 was allowed and predicting no change gives 0.44. That supports a large change's direction, and not its size. The other quantities are unchecked. No measured shift was compared for Li. No measured shift was compared for W.", "limits": "There is no silicon channel, gate metal or fixed charge, and the layer was put at the interface by hand. The potentials have no explicit long-range electrostatics. PET-MAD's energies favour large dipoles more than r²SCAN's do, so it probably exaggerates differences between layers. The slab's free faces can set its gap. The melt's height is fixed by an assumed volume for each oxide, which the added thickness mostly repeats.", "note": "This is one small glass. Its step scatters from glass to glass by 0.6 to 1.2 V, depending on the layer, so only the mean of many is a prediction. A state's shares are as the DFT code divides it among the atoms, and another division would give other shares.", "zero_of_the_shifts": "The blank only adds HfO₂ to HfO₂, which should shift nothing, yet its vacuum step lies 0.26 ± 0.05 V from that of the stack with no layer, for an unknown cause. So the zero of these shifts is unsure by about that much, and those from the blank were mostly more negative than the measured ones.", "threshold_shift_of_all_cells_V": {"mean": -0.741, "standard_error": 0.079, "cells": 127, "mean_from_the_stack_with_no_layer": -0.474}, "r2SCAN": {"vacuum_step_hafnia_less_silica_eV": -1.666, "slab_gap_eV": 2.926, "highest_filled_state_shares": {"O": 0.95, "Si": 0.03, "Hf": 0.0, "Li": 0.01, "W": 0.01}, "lowest_empty_state_shares": {"O": 0.35, "Si": 0.02, "Hf": 0.04, "Li": 0.01, "W": 0.59}, "threshold_shift_V": 0.095, "largest_force_left_eV_per_angstrom": 0.135, "dopants": {"Li": {"effective_coordination_number": 3.1, "oxygen_bond_angstrom": 1.971, "share_of_its_oxygens_on_Si": 0.59, "share_of_its_oxygens_on_Hf": 0.47}, "W": {"effective_coordination_number": 4.66, "oxygen_bond_angstrom": 1.852, "share_of_its_oxygens_on_Si": 0.64, "share_of_its_oxygens_on_Hf": 0.18}}, "Si_O_Si_bridges": 41, "oxygens_on_one_Si": 15, "O_O_bonds": 0}, "structure_from_the_learned_potentials": {"cell_angstrom": [10.5, 10.5, 28.0], "elements": "O Si Si O O Si Si O O Si O O O O O O Si Si O O O O O Si O O O O O Si O O Si Si Si O O O O O Si O Si O O Si O Si O O O O O O Si Si Si O Si O Si O O O O O Si Si Si O O O O O O O Hf O O Hf Hf O Hf O Hf O O Hf O O O Hf O O Hf O Hf O O Hf O O O O Hf O O O Hf Hf O O O Hf O Hf O Hf O O O Hf O Hf O Hf O O O Hf O O Hf O O Hf O Hf O O O Hf O O O Li Li O O Li Li O O O O O W Li Li W O", "tags": "01110110100100100000110011110000010110001101001101000110001101001101100012212112121121211212222111121122221221122221211121122112121112212211212211111111111111111", "positions_angstrom": [[3.617, 1.126, 7.302], [1.858, 0.808, 10.692], [9.943, 2.042, 11.707], [9.152, 1.436, 10.376], [2.63, 7.328, 5.475], [8.718, 7.372, 13.666], [5.976, 3.188, 11.737], [6.095, 4.151, 5.712], [8.64, 7.694, 15.239], [1.507, 3.139, 6.098], [9.418, 0.23, 5.929], [4.05, 8.99, 10.364], [2.141, 4.634, 5.859], [0.182, 6.115, 5.921], [6.082, 2.856, 10.118], [10.441, 2.784, 5.766], [6.279, 2.517, 5.902], [1.749, 6.162, 6.251], [7.219, 9.412, 6.78], [8.988, 1.961, 7.852], [4.74, 8.808, 12.91], [1.083, 1.946, 11.65], [2.459, 2.173, 5.201], [8.832, 9.543, 6.882], [8.902, 5.783, 13.334], [4.598, 4.0, 12.102], [8.087, 2.58, 15.251], [6.117, 1.908, 12.684], [9.32, 8.074, 6.485], [2.61, 7.685, 8.571], [4.846, 8.746, 6.242], [6.202, 2.205, 7.501], [6.778, 5.261, 6.702], [5.671, 7.476, 12.677], [9.443, 6.507, 6.857], [0.842, 0.814, 9.261], [7.104, 4.196, 12.295], [1.699, 2.822, 7.693], [9.465, 6.393, 8.488], [7.808, 2.2, 5.45], [1.277, 0.835, 15.932], [9.276, 8.232, 10.476], [3.26, 8.761, 6.018], [8.366, 5.666, 10.694], [5.09, 1.649, 5.186], [9.194, 1.832, 6.227], [6.095, 10.218, 11.197], [4.572, 9.913, 11.639], [9.324, 9.931, 8.38], [0.323, 6.361, 10.919], [3.969, 6.852, 8.884], [2.619, 8.9, 7.496], [6.53, 4.688, 8.202], [3.301, 0.421, 11.901], [8.566, 4.83, 12.063], [3.077, 2.262, 8.329], [6.088, 8.315, 7.148], [6.265, 6.781, 6.658], [9.454, 6.687, 10.064], [3.036, 1.602, 9.798], [3.602, 1.123, 5.671], [2.159, 0.933, 17.378], [8.343, 5.433, 6.358], [1.749, 6.509, 7.859], [7.246, 7.787, 12.954], [10.3, 0.79, 16.62], [5.746, 3.326, 8.579], [9.771, 0.92, 8.952], [4.928, 7.74, 9.849], [5.972, 8.356, 8.781], [3.092, 10.142, 5.168], [4.138, 3.494, 8.429], [3.359, 7.78, 15.954], [0.233, 7.825, 20.808], [0.282, 9.576, 22.763], [6.381, 7.865, 16.884], [1.648, 9.575, 21.288], [1.285, 9.58, 19.034], [4.403, 9.847, 17.961], [6.897, 2.568, 21.307], [0.298, 4.372, 18.659], [5.485, 0.823, 20.818], [2.625, 9.19, 17.254], [9.568, 2.679, 18.342], [9.488, 4.319, 22.399], [7.377, 10.144, 14.766], [8.34, 9.572, 22.828], [7.948, 2.529, 17.181], [2.312, 4.89, 13.227], [8.008, 4.318, 21.02], [7.143, 0.673, 17.274], [6.897, 6.069, 21.306], [3.083, 9.573, 22.823], [8.342, 6.072, 22.828], [1.648, 2.574, 21.286], [4.649, 2.349, 17.592], [10.408, 7.656, 18.692], [4.069, 3.038, 14.526], [9.463, 5.886, 18.371], [6.9, 9.57, 21.302], [3.576, 7.5, 18.441], [1.808, 2.135, 15.169], [5.527, 2.568, 22.779], [5.481, 4.318, 20.82], [1.646, 6.075, 21.288], [2.763, 7.825, 21.004], [9.117, 8.922, 17.957], [8.011, 7.82, 21.015], [9.487, 7.821, 22.398], [2.639, 6.21, 17.193], [6.385, 6.112, 19.118], [5.482, 7.814, 20.82], [8.341, 2.568, 22.832], [9.489, 0.822, 22.397], [5.527, 6.067, 22.779], [0.467, 1.007, 18.616], [0.231, 4.324, 20.807], [3.178, 3.212, 16.459], [6.973, 4.266, 17.224], [6.606, 9.548, 19.26], [0.284, 2.574, 22.764], [7.615, 1.319, 13.868], [6.716, 2.532, 19.19], [4.23, 4.322, 22.401], [5.526, 9.571, 22.769], [7.852, 9.126, 16.418], [1.457, 6.019, 19.165], [2.765, 0.822, 21.002], [5.572, 6.983, 11.116], [4.23, 7.821, 22.401], [1.143, 7.655, 17.16], [9.309, 1.176, 12.906], [5.635, 0.783, 18.607], [2.761, 4.327, 21.004], [0.283, 6.072, 22.765], [5.47, 7.96, 18.696], [0.236, 0.828, 20.806], [4.231, 0.821, 22.399], [1.46, 2.622, 19.216], [3.625, 5.156, 15.601], [8.014, 0.821, 21.012], [5.602, 4.232, 18.664], [3.084, 2.574, 22.815], [3.084, 6.075, 22.82], [1.03, 9.976, 11.351], [2.668, 8.536, 14.276], [2.559, 1.796, 13.313], [9.907, 8.207, 12.952], [3.832, 4.718, 18.014], [5.065, 7.2, 15.529], [7.875, 9.144, 11.412], [5.069, 6.323, 13.679], [1.472, 4.373, 17.006], [2.014, 7.764, 12.647], [9.61, 3.612, 11.908], [1.738, 8.132, 9.836], [3.913, 4.697, 13.728], [7.746, 5.985, 17.573], [6.326, 0.323, 9.509], [0.76, 8.15, 11.51], [1.857, 9.923, 15.414]]}, "structure_after_r2SCAN": {"cell_angstrom": [10.5, 10.5, 28.0], "elements": "O Si Si O O Si Si O O Si O O O O O O Si Si O O O O O Si O O O O O Si O O Si Si Si O O O O O Si O Si O O Si O Si O O O O O O Si Si Si O Si O Si O O O O O Si Si Si O O O O O O O Hf O O Hf Hf O Hf O Hf O O Hf O O O Hf O O Hf O Hf O O Hf O O O O Hf O O O Hf Hf O O O Hf O Hf O Hf O O O Hf O Hf O Hf O O O Hf O O Hf O O Hf O Hf O O O Hf O O O Li Li O O Li Li O O O O O W Li Li W O", "tags": "01110110100100100000110011110000010110001101001101000110001101001101100012212112121121211212222111121122221221122221211121122112121112212211212211111111111111111", "positions_angstrom": [[3.617, 1.126, 7.302], [1.807, 0.798, 10.684], [9.834, 1.999, 11.71], [9.029, 1.416, 10.345], [2.63, 7.328, 5.475], [8.634, 7.336, 13.68], [5.824, 3.347, 11.707], [6.095, 4.151, 5.712], [8.462, 7.707, 15.238], [1.507, 3.139, 6.098], [9.418, 0.23, 5.929], [4.154, 9.071, 10.363], [2.141, 4.634, 5.859], [0.182, 6.115, 5.921], [6.108, 2.889, 10.128], [10.441, 2.784, 5.766], [6.279, 2.517, 5.902], [1.749, 6.162, 6.251], [7.219, 9.412, 6.78], [8.988, 1.961, 7.852], [4.674, 8.775, 12.905], [0.972, 1.896, 11.66], [2.459, 2.173, 5.201], [8.832, 9.543, 6.882], [8.871, 5.743, 13.37], [4.446, 4.177, 11.89], [7.614, 2.432, 14.951], [5.796, 2.048, 12.61], [9.32, 8.074, 6.485], [2.61, 7.685, 8.571], [4.846, 8.746, 6.242], [6.202, 2.205, 7.501], [6.778, 5.261, 6.702], [5.567, 7.414, 12.66], [9.443, 6.507, 6.857], [0.784, 0.827, 9.287], [6.994, 4.264, 12.307], [1.699, 2.822, 7.693], [9.465, 6.393, 8.488], [7.808, 2.2, 5.45], [0.817, 0.779, 15.637], [9.241, 8.207, 10.452], [3.26, 8.761, 6.018], [8.343, 5.65, 10.71], [5.09, 1.649, 5.186], [9.194, 1.832, 6.227], [6.172, 10.311, 11.486], [4.579, 9.948, 11.685], [9.324, 9.931, 8.38], [0.302, 6.343, 10.882], [3.969, 6.852, 8.884], [2.619, 8.9, 7.496], [6.53, 4.688, 8.202], [3.262, 0.411, 11.904], [8.495, 4.818, 12.089], [3.077, 2.262, 8.329], [6.088, 8.315, 7.148], [6.265, 6.781, 6.658], [9.422, 6.659, 10.054], [2.974, 1.619, 9.808], [3.602, 1.123, 5.671], [1.629, 0.868, 17.124], [8.343, 5.433, 6.358], [1.749, 6.509, 7.859], [7.152, 7.666, 12.945], [9.822, 0.666, 16.278], [5.746, 3.326, 8.579], [9.733, 0.914, 8.934], [4.928, 7.762, 9.826], [5.972, 8.356, 8.781], [3.092, 10.142, 5.168], [4.138, 3.494, 8.429], [2.958, 7.768, 15.735], [-0.302, 7.773, 20.511], [-0.253, 9.524, 22.466], [6.008, 7.839, 16.65], [1.113, 9.523, 20.991], [0.834, 9.522, 18.781], [3.934, 9.793, 17.671], [6.362, 2.516, 21.01], [-0.214, 4.316, 18.348], [4.95, 0.771, 20.521], [2.14, 9.165, 17.014], [9.054, 2.638, 17.957], [8.954, 4.267, 22.102], [7.03, 10.029, 14.583], [7.806, 9.52, 22.531], [7.402, 2.504, 16.857], [2.054, 4.9, 12.783], [7.473, 4.266, 20.723], [6.643, 0.63, 17.009], [6.362, 6.017, 21.009], [2.548, 9.521, 22.526], [7.808, 6.02, 22.531], [1.113, 2.522, 20.988], [4.144, 2.31, 17.292], [9.931, 7.615, 18.406], [3.651, 3.046, 14.236], [8.961, 5.866, 18.063], [6.365, 9.518, 21.005], [3.074, 7.46, 18.193], [1.373, 2.093, 14.908], [4.992, 2.516, 22.482], [4.946, 4.266, 20.523], [1.112, 6.023, 20.991], [2.228, 7.773, 20.707], [8.737, 9.082, 17.866], [7.476, 7.768, 20.718], [8.952, 7.769, 22.101], [2.152, 6.195, 16.902], [5.884, 6.064, 18.827], [4.948, 7.762, 20.523], [7.806, 2.516, 22.535], [8.954, 0.769, 22.1], [4.992, 6.014, 22.482], [-0.086, 0.914, 18.304], [-0.304, 4.271, 20.51], [2.692, 3.209, 16.152], [6.437, 4.241, 16.895], [6.105, 9.506, 18.968], [-0.251, 2.522, 22.467], [7.289, 1.124, 13.567], [6.204, 2.498, 18.889], [3.695, 4.27, 22.104], [4.991, 9.518, 22.472], [7.483, 9.141, 16.286], [0.941, 5.969, 18.873], [2.23, 0.77, 20.705], [5.53, 6.973, 11.091], [3.695, 7.769, 22.104], [0.662, 7.637, 16.87], [9.117, 1.1, 12.834], [5.126, 0.746, 18.318], [2.226, 4.275, 20.707], [-0.252, 6.02, 22.468], [4.974, 7.919, 18.407], [-0.299, 0.776, 20.509], [3.696, 0.769, 22.102], [0.894, 2.551, 18.924], [3.058, 5.152, 15.29], [7.479, 0.768, 20.715], [5.1, 4.202, 18.365], [2.549, 2.521, 22.518], [2.549, 6.023, 22.523], [0.997, 9.949, 11.346], [2.441, 8.625, 14.113], [2.399, 1.773, 13.207], [9.812, 8.162, 12.937], [3.346, 4.691, 17.696], [4.691, 7.353, 15.293], [7.798, 8.963, 11.401], [4.842, 6.295, 13.611], [0.98, 4.333, 16.724], [1.933, 7.688, 12.614], [9.498, 3.564, 11.918], [1.763, 8.126, 9.856], [3.576, 4.732, 13.48], [7.232, 5.965, 17.232], [6.941, 1.03, 10.275], [0.701, 8.125, 11.483], [1.48, 9.9, 15.131]]}, "run_times": ["melt and quench of 2 cells with the learned potential PET-MAD, 64 runs (161 atoms): 2,930 to 5,419 s each on 4 vCPUs (AMD EPYC, Intel Xeon).", "r²SCAN relaxation, 127 runs (161 atoms): 95 to 744 s each on 16 vCPUs (AMD EPYC, Intel Xeon).", "HSE06 single point, 4 runs (161 atoms): 447 to 603 s each on 16 vCPUs (AMD EPYC, Intel Xeon)."]}